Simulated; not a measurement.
{"formula": "Cr3P", "space_group": "Pm-3n", "property": "optical response and colour of a metal", "method": {"name": "r²SCAN", "program": "dft", "known_error": "In our tests on 21 metals, its reflectance near 633 nm missed the measured one by 4 percentage points in the median, but by 19 to 28 in copper, TiN and AuAl₂, and in an earlier test by 38 in VN."}, "notes": ["The spectrum is that of independent particles, without local fields or spin–orbit coupling. The free electrons' damping isn't calculated, but taken as 0.1 eV. The transitions between bands are smeared by 0.1 eV, and their lifetimes, which would smooth peaks and dips, are left out.", "A reflectance is a flat surface's at normal incidence, and the colour is that of its mirror reflection in daylight. They and ε are means over polarisations. The film is free-standing and has that mean ε, and the sunlight is AM1.5G. The sphere is far smaller than the wavelength, and a value for a range is a mean over photon energy.", "These are the figures of the magnetic order that is given, and can change much with that order. The plasma energy and colour can be far off if the moments are false.", "The lowest plasmon is taken as the first energy at which ε₁ rises through zero with an ε₂ under 2, or under 5 if that zero is sharp. The strongest peak of energy loss can lie far higher. Over 8 eV ε₁ often grazes zero, so the plasmon can be many eV wide, and another zero could have counted. Its energy hasn't been tested against measurement.", "The remaining notes are on the crystal's structure and ground state.", "r²SCAN puts the magnetic metals Cr, Fe and Co too low in energy beside many of their compounds, so one that has been made can seem unstable, most of all where that element is among its competing phases."], "caution": "The crystal's structure or ground state is in some doubt; see the notes after the results.", "structure": {"cell": {"a": 4.425}, "sites": [["Cr", "6c", 0.25, 0, 0.5], ["P", "2a", 0, 0, 0]], "relaxed_in": "r²SCAN", "starting_structure": "a calculated one from the Alexandria database"}, "values": {"unscreened_plasma_energy_of_free_electrons_eV": 5.49, "lowest_plasmon_eV": 22.94, "interband_onset_eV": null, "reflectance_percent": {"450 nm": 66, "550 nm": 63, "633 nm": 60, "650 nm": 59}, "permittivity_at_633_nm": {"ε1": 10, "ε2": 36}, "interband_ε2": {"0.5 eV": 44, "0.75 eV": 41, "1 eV": 45, "1.25 eV": 37, "1.5 eV": 29, "2 eV": 38, "3 eV": 25, "5 eV": 7.1}, "colour_CIELAB": {"L*": 83, "a*": -1, "b*": -2, "C*": 2}, "sunlight_absorbed_by_an_opaque_piece_percent": 36, "daylight_through_a_10_nm_film_percent": 10, "absorption_of_a_small_sphere_in_water_um2_per_um3": {"400 to 700 nm": 7.7, "700 to 1350 nm": 3.8}, "mean_interband_ε2_from_800_to_2500_nm": 39}, "ground_state": {"method": "r²SCAN", "program": "dft", "energy_above_hull_meV_per_atom": 128, "magnetic_order": "antiferromagnetic", "kind_of_order_is_decided_in_this_method": false}, "notes_on_the_results": {"notes": ["The mean ε₁ first rises through zero at 1.36 eV, but with an ε₂ of 34 that is too damped to count as a plasmon. The lowest zero that is sharp, or has little loss, is the plasmon at 22.94 eV.", "Up to 8 eV, the mean ε₂ of the transitions between bands has local peaks of 40 at 2.2 eV and 9.6 at 7.1 eV. It is already over 1 at 0.3 eV, the lowest energy that is looked at, so no onset is given. A clear window, in which it stays under 1 just above the plasmon, is looked for only where the plasmon lies under 5 eV.", "The absorption of a small sphere of it in water has no strong, clear peak between 0.5 and 5 eV, but rises to 74 μm² per μm³ by 5 eV. The sphere's plasmon needs ε₁ near −3.5 and a small ε₂.", "The remaining notes are on the crystal's structure and ground state.", "Another structure of this formula, one built by analogy with a form of V₃P, in space group P4_2/n, lies 84 meV per atom below the crystal.", "Another structure of this formula, one from the Materials Project in space group I-4, lies 79 meV per atom below the crystal.", "The magnetic order is undecided, since the lowest states are too close to rank with confidence. DFT often gives a metal weak moments that the real one lacks, so this one's may not be real."]}, "run_times": {"this_property": ["r²SCAN single point with independent-particle optics (8 atoms, 11×11×11 k-mesh, 110 bands, k·p interpolation between the k-points, spin-polarised): 73 s on 16 vCPUs (AMD EPYC)."]}}